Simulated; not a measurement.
{"formula": "TiSn9O20", "space_group": "C2/m", "property": "point defect", "of": {"defect": "F on O's site", "site": ["O", "4i", 0.0565, 0, 0.2469]}, "method": {"name": "r²SCAN supercell at one k-point, searched from several starting structures in PBEsol, corrected for its size, and set against HSE06's band edges", "program": "VASP 6.6.1, with our DFT code for the band edges and the permittivity, and pydefect 0.10.1 for the correction", "known_error": "Twenty donors' levels were 0.15 eV from measured ones on average, but the seven deeper than 0.1 eV were 0.4 off and the worst 1.4; formation energies were 0.5 eV off for Schottky and Frenkel pairs, nearly all in halides, and a like calculation of neutral oxygen vacancies was 0.8 eV off."}, "notes": ["But for a few atoms, the crystal's cell is nearly 5 copies of a smaller one. The smaller cell's bands and phonon branches are folded into this one's zone, so a gap may be direct, or a state or mode lie at Γ, only by that folding.", "Only the nearest neighbours are listed, so longer bonds may be left out. In such a compound of Ti, HSE06's gap may be too wide as well as too narrow, and the levels' depths err with it. The edges' error also passes into the formation energies of charged states, and of those with a shallow or localised carrier.", "The remaining notes are on the crystal's structure and ground state.", "The gap in r²SCAN is typically 20 to 30% too narrow, by our tests."], "caution": "Some of these results are doubtful; see the notes after them.", "structure": {"cell": {"a": 14.379, "b": 6.705, "c": 7.425, "beta": 92.48}, "sites": [["Ti", "2a", 0, 0, 0], ["Sn", "2c", 0, 0, 0.5], ["Sn", "4i", 0.1976, 0, 0.1988], ["Sn", "4i", 0.1994, 0, 0.7015], ["Sn", "4i", 0.3992, 0, 0.4013], ["Sn", "4i", 0.4012, 0, 0.9022], ["O", "4g", 0, 0.2987, 0], ["O", "4i", 0.0565, 0, 0.2469], ["O", "4i", 0.1329, 0, 0.9428], ["O", "4i", 0.2599, 0, 0.4554], ["O", "4i", 0.338, 0, 0.1451], ["O", "4i", 0.4618, 0, 0.6567], ["O", "8j", 0.1009, 0.1946, 0.5952], ["O", "8j", 0.1999, 0.3056, 0.1976]], "relaxed_in": "r²SCAN", "starting_structure": "a calculated one from the Materials Project"}, "values": {"host_band_gap_eV": 3.27, "stable_charges": [1, 0], "further_charges_may_be_stable": true, "transition_levels": [{"charges": "+1/0", "above_valence_band_eV": 2.78, "below_conduction_band_eV": 0.49, "kind": "electron localised at the defect"}], "formation_energy_with_fermi_level_at_valence_band_top_eV": {"+1": -2.69, "0": 0.09}, "formation_energy_with_fermi_level_in_mid_gap_eV": -1.05, "growth_for_these_energies": {"favours_the_defect": "most", "chemical_potentials_from_elements_at_0_K_eV": {"F": -3.56, "O": -2.76}, "in_equilibrium_with": ["the phases into which the crystal would decompose, in its place", "solid SnO₂ from the Materials Project", "solid TiO₂ from the Materials Project", "solid Sn₄OF₆ from the Materials Project", "solid TiSn₆F₁₆ from the Materials Project"]}, "unpaired_electrons": {"+1": 0, "0": 1}, "capture_of_a_carrier": {"charge_before": 0, "captures": "hole", "zero_phonon_line_eV": 2.78, "relaxation_energy_eV": 0.75, "mean_phonon_energy_meV": 75, "huang_rhys_factor": 10.1, "classical_barrier_to_nonradiative_capture_eV": 1.36, "emission_peak_if_radiative_eV": 2.02, "emission_width_at_300_K_eV": 0.59}}, "ground_state": {"method": "r²SCAN", "program": "our DFT code", "energy_above_hull_meV_per_atom": 11, "magnetic_order": "none"}, "notes_on_the_results": {"notes": ["Charges from +1 to −1 were calculated, in a supercell of 90 atoms whose images lie 10.0 Å apart. There, at one mean-value k-point, away from Γ, VASP relaxed twelve defect structures with PBEsol, and then, with r²SCAN, the best at each charge that the defect held. A relaxation stops, often at its first step in the second functional, once it is predicted to gain under 4 meV more in the first or 8 meV in the second, and that gain is counted. One that runs out of steps may have up to 50 meV left. The size correction (after Kumagai and Oba) uses a static permittivity of 12.7 to 17.0 by axis. Of three sites it is on the one that is lowest at a charge of +1, by 0.26 and 0.30 eV in PBEsol. Its other charges were started only there, and on another site its levels may differ. Of the eight sites that O has, only three were calculated.", "Aligned by the mean electrostatic potential, HSE06's valence-band top lies 0.87 eV below r²SCAN's, and its conduction-band bottom 0.17 eV above r²SCAN's, whose gap is 2.23 eV with the supercell's settings. These values leave out spin–orbit coupling, which hardly changes the ground state's gap. Unless it is said below, a deep level stays put while those edges move, so its depth changes by that edge's shift.", "At the level (+1/0) the electron is localised on a single Ti (one with 1 F and 5 O neighbours). Its energy is taken from the orbital that it fills, in the distorted cell with that orbital empty, since r²SCAN would spread it out, and moves with the conduction-band bottom from r²SCAN to HSE06. It isn't known whether the defect can turn negative, since no starting structure put a second electron into the first one's distortion.", "At a charge of +1, it has 2 Sn at 2.18 Å, 1 Ti at 2.21 Å and 1 O at 2.55 Å, where O had 1 Ti at 1.97 Å, 2 Sn at 2.08 Å and 1 O at 2.55 Å. At a charge of 0 the defect has the localised electron. 89% of its orbital is on one Ti. The Ti's 5 bonds to O, of 1.84 to 1.98 Å, lengthen by between 0.02 and 0.12 Å, and its bond to F, of 2.21 Å, shortens by 0.04 Å.", "These energies put the crystal 11 meV per atom above its competing phases of other formulas, which is within the functional's error, so it is taken as level with them, which narrows the chemical potentials' range or fixes them.", "At a charge of 0 the defect can capture a hole from the valence-band top, which frees 2.78 eV. The atoms then move, by 1.5 amu^½ Å in mass-weighted distance, and give 0.75 eV to phonons, so the emission peaks at 2.02 eV. Of that relaxation, 0.30 eV is the correction for the cell's size, mostly for the ions' polarisation beyond it. The motion and its forces are only those within the cell. By the forces that set off that motion, the phonons' mean energy is 75 meV, and so the Huang–Rhys factor is 10. That makes the band 0.56 eV wide at half its height in the cold, and 0.59 eV at 300 K. The two states' parabolas cross 1.4 eV up, which is the classical barrier to capture without light. Any error in HSE06's gap passes into these energies. Stiff modes rule the phonons' mean energy, so the Huang–Rhys factor is a lower bound. The hole is taken from its band's edge, though by this method it first traps itself in this crystal, by 0.32 eV, which would lower the zero-phonon line by as much. In our tests in GaN, this method's emission peaks were 0.15 to 0.9 eV too low.", "At a charge of −1 the extra electrons spread widely from each of the search's usual starting structures that settled in PBEsol, whose conduction band lies too low. So four distorted starting structures were relaxed again at a k-point where that band lies 0.11 eV higher. None gave a settled structure with those electrons localised in the gap. A DX centre isn't ruled out.", "F₂ and O₂ are taken as no richer than at 1000 K and 1 bar, and all else is at 0 K. With the Fermi level less than 2.69 eV above the valence-band top its energy is below zero, so it would form until it had pushed the Fermi level back."]}, "run_times": {"this_property": ["Our DFT code, r²SCAN single point (30 atoms, 36 k-points): 18 s on 4 vCPUs (Intel Xeon).", "Our DFT code, HSE06 single point (30 atoms, 36 k-points): 89 s on 16 vCPUs (AMD EPYC).", "Our DFT code, r²SCAN single point with band energies (30 atoms, 50 k-points, bands at 4 k-points): 29 s on 4 vCPUs (Intel Xeon Platinum 8488C).", "Our DFT code, r²SCAN DFPT Γ-point phonons, permittivity and Born charges with their ground state (30 atoms, 48 k-points, further k-points of its own for the field's response): 3.4 min on 16 vCPUs (AMD EPYC).", "pydefect, finite-size charge corrections, 16 runs: 2 to 4 s each on 4 vCPUs, summing to 48 s.", "Its runs, timed or not, include those on the perfect crystal, and any on an element, but not those behind its hull of competing phases."]}}